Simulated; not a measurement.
{"fragment": "SiCl2", "formula": "SiCl2", "covered_by": "Si*, 24 in the cell, or 17.6 a nm²", "face": "C54-TiSi₂(111)", "about": "Part of a network of reactions for the thermal atomic layer deposition of TiSi2 on itself. The slab was cut from the crystal at rev-vdW-DF2's lattice (a = 4.805, b = 8.267, c = 8.541 Å), and is 6.9 Å thick, with its lowest 42% of atoms held and Si outermost. In rev-vdW-DF2 it had the lowest surface energy of 26 endings of 9 low-index faces that aren't polar, each in its smallest cell, at chemical potentials midway between those of the film's equilibria with its two neighbouring solids. In rev-vdW-DF2's tests of this slab with Cl, CO and an adatom, a finer k-mesh than the energies' moved an energy of adsorption by up to 0.01 eV (1.1%), a wider cell (where the site was the same) by 0.006 eV (0.5%), and more held layers by 0.04 eV (3.5%), where the percentages are of those energies' mean size. The film is taken to be this form of the crystal, though it may grow in another, or be amorphous.", "method": "Plane-wave PAW DFT in our DFT code. rev-vdW-DF2 made the structures and vibrations, from starts that learned potentials proposed, and r²SCAN+rVV10, optB88-vdW and RPBE are single points on those structures. optB88-vdW is close kin to rev-vdW-DF2, so their agreement shows little. RPBE has no dispersion, so it binds large fragments too weakly, to the slab and to each other. A star marks what is adsorbed. Energies are electronic, with no zero-point energy unless they say so. PET-MAD ran with D3 dispersion. The slab is Ti24Si48, with its lowest 30 atoms held, in a cell of 1.36 nm² by 25 Å, with a dipole correction. Its k-mesh is 2×2 shifted for structures and 3×3 for energies, which are extrapolated from a Gaussian smearing of 0.2 eV. Each energy had a search for lower electronic states. rev-vdW-DF2's also tested for a magnet, and the other methods have spin only where it found one. In a bond or a structure the slab's atoms are marked (s) and the layer's (l), and z is from the slab's highest atom under the layer alone. Atoms count as bonded within 1.22 times the sum of their covalent radii plus 0.1 Å, and hollows of different stacking aren't told apart. Wavenumbers are with the slab held still, so by the reduced mass the stretch of a bond to one of its atoms is too low, by up to about half where that atom is much the lighter. The layer is held still too, so the stretch of a heavy atom's bond to one of its light atoms can be several times too low. The layer serves as the surface. Its atoms stay near their places in the lowest arrangement found in which all touch the slab, and none of the slab's moves by over about 1.8 Å. Each energy is taken against that layer alone. Whatever the equation names is added to the whole layer. Whether such a layer would form, or last at a process's temperature, isn't tested here.", "the_layer_alone_in_rev-vdW-DF2": {"copies_by_their_bonds": {"Si to 1 Si": 9, "Si to 2 Si and 1 Ti": 6, "Si to 4 Si and 2 Ti": 3, "Si to 3 Si and 2 Ti": 2, "Si to 2 Si": 1, "Si to 2 Si and 2 Ti": 1, "Si to 3 Si and 1 Ti": 1, "Si to 1 Si and 1 Ti": 1}, "contacts_of_bonding_length_between_copies": {"Si–Si": 41}, "it_rebuilds_the_face": "It moves atoms of the slab by up to about 1.1 Å."}, "known_errors": ["Against 9 binding energies of H, O and small molecules on Ru, Rh and Ir, derived from measurements, the mean absolute error was 0.33 eV (29% of the mean size) in rev-vdW-DF2, 0.49 (43%) in r²SCAN+rVV10, 0.33 (29%) in optB88-vdW and 0.29 (25%) in RPBE. In rev-vdW-DF2, all of them were too strong. RPBE's error is mostly that of NH₃ and two alkanes, which it binds too weakly or not at all. In rev-vdW-DF2, 7 differences between them of over 0.2 eV (0.61 on average) were 25% off, and 100% had the right sign. So rev-vdW-DF2 missed our pass mark (0.2 eV and 25%, with differences under 50% off and 85% right in sign). Trends between faces are barely tested. No measured case had a halogen, a precursor or a large ligand, or was on Mo or a compound.", "That check is of clean faces. Among spectators only two values were checked, water's binding among O on Ru and CO's barrier to burning among O on Rh (with 0.44 of a layer, against the measured 0.5), and the mean absolute error was 0.18 eV (20% of the mean size) in rev-vdW-DF2, 0.33 (37%) in r²SCAN+rVV10, 0.18 (21%) in optB88-vdW and 0.27 (30%) in RPBE. These are too few for a pass.", "A lower arrangement may exist. A fragment that is no step's reactant has seldom had such a start.", "Of 161 random states and tops on covered faces, a search twice as long from another seed found one lower by over 0.1 eV for 29 (18%), by 1.12 eV at most, and only a higher one for 25. It found one for 1 of the 2 that had none.", "In 14 random cases with no spin in the narrower cells, VASP's r²SCAN+rVV10 gave the saddles' heights over their two ends within 0.008 eV of this program's on average (1.0% of their mean size), and 0.04 eV at worst."], "search": "The learned potential PET-MAD relaxed 112 starts, and then 64 changes to the lowest. Another learned potential relaxed the lowest again, with more starts. DFT relaxed 4 of the proposed structures.", "reaction": "SiCl2(g) → SiCl2*", "its_energy_eV": {"covered": {"r²SCAN+rVV10": -3.12, "optB88-vdW": -3.09, "RPBE": -2.29, "signs": "agree"}, "clean": {"rev-vdW-DF2": -1.96, "r²SCAN+rVV10": -2.21, "optB88-vdW": -1.91, "RPBE": -1.26}}, "rise_from_the_clean_face_eV": {"rev-vdW-DF2": -0.95, "r²SCAN+rVV10": -0.91, "optB88-vdW": -1.18, "RPBE": -1.02, "range": "0.27 eV, 27% of their mean size (0.27 eV without RPBE)", "signs": "agree"}, "in_rev-vdW-DF2": {"bonded": "Si to 2 Si", "bonded_on_the_clean_face": "Si to 2 Si and 1 Ti", "bonds_to_the_slab_Å": {"Si2–Si(l)": [2.39, 2.39]}, "own_bonds_Å": {"Cl1–Si2": 2.09, "Si2–Cl3": 2.09}, "bader_charge_e": -0.18, "bader_charges_e": {"Cl1": -0.74, "Si2": 1.3, "Cl3": -0.74}, "work_function_eV": {"the_layer_alone": 4.53, "with_it": 4.87}, "wavenumbers_cm-1": "33 70 76 108 119 216 331 482 511", "structure_Å": "Cl1 0.00 0.00 4.96; Si2 -0.12 -1.62 3.66; Cl3 -0.43 -3.33 4.83; Si(l) 1.84 -1.81 2.31; Si(l) -1.96 -1.45 2.14"}, "doubts": ["Some of these results are doubtful; see the notes after them."], "notes_on_the_results": {"doubts": ["SiCl2* moves distant atoms of the slab or the layer by up to 1.52 Å, so its energy may include a change of the face itself."]}, "run_times": ["a search for a fragment's layers with the learned potential PET-MAD (102 atoms): 2,171 s on 16 vCPUs (AMD EPYC).", "anneals by molecular dynamics, and relaxations with a learned potential, and not DFT (96 atoms): 147 s on one shared H100.", "relaxations with a learned potential, and not DFT, 2 runs (96 to 99 atoms): 1 to 24 s each on one shared H100.", "rev-vdW-DF2 relaxation of a slab in our DFT code, 9 runs (96 to 99 atoms): 87 to 269 s each on 16 vCPUs (AMD EPYC, Intel Xeon).", "rev-vdW-DF2 single point on a slab in our DFT code, with a search for lower electronic states, 4 runs (96 to 99 atoms): 23 to 548 s each on 16 vCPUs (AMD EPYC, Intel Xeon).", "a search for a fragment's poses with the learned potential PET-MAD (99 atoms): 495 s on 16 vCPUs (Intel Xeon).", "r²SCAN+rVV10 single point on a slab in our DFT code, with a search for lower electronic states, 2 runs (96 to 99 atoms): 120 to 196 s each on 16 vCPUs (AMD EPYC, Intel Xeon).", "optB88-vdW single point on a slab in our DFT code, with a search for lower electronic states, 2 runs (96 to 99 atoms): 63 to 134 s each on 16 vCPUs (AMD EPYC, Intel Xeon).", "RPBE single point on a slab in our DFT code, with a search for lower electronic states, 2 runs (96 to 99 atoms): 35 s each on 16 vCPUs (AMD EPYC).", "rev-vdW-DF2 force constants of an adsorbate by finite differences in our DFT code (99 atoms): 976 s on 16 vCPUs (Intel Xeon)."]}